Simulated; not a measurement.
{"formula": "SrSbS3", "space_group": "C2/m", "property": "orbital make-up of the electronic states", "method": {"name": "r²SCAN+rVV10, with Löwdin's projections of the states", "program": "our DFT code", "known_error": "In our tests on 61 crystals, our DFT code and VASP agreed within 0.05 eV on a centre and 1 point on a share nine times in ten, but another choice of orbitals often changes a share by 10 to 60% of itself, and typically moves a centre by 0.1 eV, or by 0.3 for an early metal's d and 0.7 for a metal's p."}, "notes": ["Our DFT code projects the states on free atoms' orbitals, made orthogonal by Löwdin's method, and our own script averages over energy, so counts and shares are approximate.", "A shell's centre is the mean energy of the middle 80% of its filled states, over all its element's atoms, and its marks are the means around their 10% and 90% points. Its count includes its share of the bonds, so a formally empty shell has one too.", "Energies are from the valence-band top, and states are counted down to −17 eV. A shell may have gaps between its marks, so its centre is a mean and needn't be a level. Weight in a distant band can pull a mark far out, and the centre too.", "The shares of the highest filled and the lowest empty state are means over any states that are degenerate with them. Those within 0.3 eV can differ, since a flatter band nearby can outweigh that state.", "The rest of the states lies in shells that aren't named, such as most elements' outer s, or in no orbital, as between the atoms. Most metals' empty p shells aren't projected on, so their neighbours' counts and shares take in part of that weight.", "The empty d shell of Sr is projected on for the shares, and not for the counts.", "The d shell of Sr is wide enough to take in part of the neighbours' states, so its weight in the filled states can be too high.", "These states are calculated without spin–orbit coupling, which would split Sb 5p.", "The remaining notes are on the crystal's structure and ground state.", "Without spin–orbit coupling, a narrow gap in r²SCAN+rVV10 of a compound of Sb, Te, Hg or Tl can be too wide as well as too narrow."], "values": {"filled_shells": {"Sb 5s": {"electrons_per_atom": 1.9, "centre_eV": -8.73, "lower_mark_eV": -13.9, "upper_mark_eV": -1.4}, "Sb 5p": {"electrons_per_atom": 2.4, "centre_eV": null, "lower_mark_eV": null, "upper_mark_eV": -2.1}, "S 3p": {"electrons_per_atom": 4.8, "centre_eV": -3.19, "lower_mark_eV": -6.3, "upper_mark_eV": -1.5}}, "shares_within_0.3_eV_of_the_valence_band_top_percent": {"S 3p": 62, "Sb 5s": 22, "Sb 5p": 9, "Sr 4d": 4, "the rest": 3}, "shares_within_0.3_eV_of_the_conduction_band_bottom_percent": {"Sb 5p": 69, "S 3p": 12, "Sr 4d": 2, "the rest": 17}, "shares_of_the_highest_filled_state_percent": {"S 3p": 64, "Sb 5s": 24, "Sb 5p": 6, "Sr 4d": 3, "the rest": 3}, "shares_of_the_lowest_empty_state_percent": {"Sb 5p": 72, "S 3p": 7, "Sr 4d": 2, "the rest": 19}}, "structure": {"cell": {"a": 14.669, "b": 5.394, "c": 7.348, "beta": 112.32}, "sites": [["Sr", "4i", 0.1149, 0, 0.3232], ["Sb", "4i", 0.341, 0, 0.106], ["S", "4i", 0.1359, 0, 0.9162], ["S", "4i", 0.3333, 0, 0.4289], ["S", "4i", 0.4643, 0, 0.8454]], "relaxed_in": "r²SCAN+rVV10", "starting_structure": "a calculated one from the Alexandria database"}, "ground_state": {"method": "r²SCAN+rVV10", "program": "our DFT code", "energy_above_hull_meV_per_atom": 155, "magnetic_order": "none"}, "notes_on_the_results": {"notes": ["Part of Sb 5p lies far down, among the s bands, which pull its lower mark down to −13.0 eV, and can pull its centre too, which comes out at −5.30 eV, so neither is given as a value."]}, "run_times": {"this_property": ["Our DFT code, r²SCAN+rVV10 single point with density of states, 2 runs (10 atoms, 180 k-points, 968-point k-mesh for the density of states): 29 to 45 s each on 16 vCPUs (Intel Xeon).", "Of these, the runs added for the analysis of the shells (methods run: r²SCAN+rVV10) used 12 vCPU-minutes.", "Of these, the runs added for the analysis of the band edges (methods run: r²SCAN+rVV10) used 7.7 vCPU-minutes.", "A calculation may also rest on runs that weren't added for it."]}}